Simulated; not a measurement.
{"formula": "LiMg4Os2H13", "space_group": "P6_3/mmc", "property": "point defect", "of": {"defect": "Zn on Li's site"}, "method": {"name": "DD-RSH-CAM supercell at one k-point, with the atoms held where r²SCAN left them after a search in PBEsol, and corrected for its size", "program": "VASP 6.6.1, with our DFT code for the band gap and the permittivities, and pydefect 0.10.1 for the correction", "known_error": "Seventeen donors' levels were 0.19 eV from measured ones on average, but the six deeper than 0.1 eV were 0.4 off and the worst 1.7."}, "notes": ["Charges from +1 to −1 were calculated, in a supercell of 160 atoms whose images lie 9.4 Å apart. There, at one mean-value k-point, away from Γ, VASP relaxed twelve defect structures with PBEsol, and then, with r²SCAN, the best at each charge that the defect held. A relaxation stops, often at its first step in the second functional, once it is predicted to gain under 4 meV more in the first or 8 meV in the second, and that gain is counted. One that runs out of steps may have up to 50 meV left. The size correction (after Kumagai and Oba) uses a static permittivity of 8.5 to 18.9 by axis.", "The remaining notes are on the crystal's structure and ground state.", "The gap in r²SCAN is typically 20 to 30% too narrow, by our tests.", "With spin–orbit coupling a gap in r²SCAN is usually too narrow, so it needn't be nearer the real one than the gap without."], "caution": "Some of these results are doubtful; see the notes after them.", "values": {"host_band_gap_eV": 5.81, "stable_charges": [1, -1], "transition_levels": [{"charges": "+1/-1", "above_valence_band_eV": 4.33, "below_conduction_band_eV": 1.48}]}, "structure": {"cell": {"a": 4.696, "c": 18.359}, "sites": [["Li", "2c", "1/3", "2/3", 0.25], ["Mg", "4e", 0, 0, 0.1493], ["Mg", "4f", "1/3", "2/3", 0.5525], ["Os", "4f", "1/3", "2/3", 0.1046], ["H", "2b", 0, 0, 0.25], ["H", "12k", 0.1648, 0.3296, 0.0514], ["H", "12k", 0.4992, 0.9984, 0.1604]], "relaxed_in": "r²SCAN", "starting_structure": "a calculated one from the Materials Project"}, "ground_state": {"method": "r²SCAN", "program": "our DFT code", "energy_above_hull_meV_per_atom": 0, "magnetic_order": "none"}, "notes_on_the_results": {"notes": ["VASP then ran DD-RSH-CAM on four of the defect's structures and on the perfect cell, with the atoms held. Those are the states that were stable in r²SCAN or might become so, and the hybrid hasn't tested any other charge. The valence-band top is the perfect cell's highest level, moved by r²SCAN's step from its k-point to the true top, and the gap of 5.8 eV is DD-RSH-CAM's by our DFT code. These values leave out spin–orbit coupling, which narrows the ground state's gap by 0.13 eV. DD-RSH-CAM's share of exact exchange falls from 100% at short range to 24% at long range, which is the inverse of the crystal's electronic permittivity, and is half way between at 0.4 Å. Where a band edge is made of d levels whose shell isn't full, DD-RSH-CAM's gap can be far too wide: by 1 to 3 eV in the monoxides from MnO to NiO (Liu et al., 2020, J. Phys.: Condens. Matter 32, 015502). In our tests it is 0.7 eV too wide in TiO₂, whose shell is empty, and in LiCoO₂, whose cobalt has no moment, it is 6.5 eV where HSE06 gives 4.2.", "As the Fermi level rises through the gap, the defect's charge goes from +1 to −1. (+1/−1) lies 4.33 eV above the valence-band top and 1.48 eV below the conduction-band bottom. It takes more than one electron at once (negative U), and there the charge 0 lies 0.55 eV higher.", "Counting from the valence-band top, the study from r²SCAN's energies, in HSE06's gap of 4.6 eV, has (+1/−1) at 3.51 eV. That puts (+1/−1) 1.08 eV below HSE06's conduction-band bottom.", "At a charge of +1, it has 7 H at 2.01 to 2.44 Å, where Li had 6 H at 2.13 Å, and lies 0.5 Å off the site. At a charge of −1, it has 7 H at 1.96 to 2.32 Å, where Li had 6 H at 2.13 Å (of which 4 H are now 3.60 to 3.62 Å away), and lies 2.4 Å off the site.", "At a charge of −1 it has moved so far that it is really an interstitial beside a vacancy. Only the nearest neighbours are listed, so longer bonds may be left out."]}, "run_times": {"this_property": ["Our DFT code, r²SCAN DFPT permittivity and Born charges with their ground state (40 atoms, 50 k-points, further k-points of its own for the field's response): 14 s on 16 vCPUs (AMD EPYC).", "Our DFT code, RPA@r²SCAN dielectric matrix at one q-point with its ground state (40 atoms, 4 k-points, 1,463 empty bands, 150 eV screening cutoff): 37 s on 16 vCPUs (AMD EPYC).", "Our DFT code, DD-RSH-CAM single point (40 atoms, 16 k-points): 41 s on 16 vCPUs (AMD EPYC).", "Our DFT code, DD-RSH-CAM's screened stand-in single point with band energies (40 atoms, 16 k-points, bands at 1 k-point): 40 s on 16 vCPUs (AMD EPYC).", "Our DFT code, HSE06 single point with band energies (40 atoms, 16 k-points, bands at 1 k-point): 35 s on 16 vCPUs (AMD EPYC).", "Our DFT code, r²SCAN single point with band energies (40 atoms, 72 k-points, bands at 4 k-points): 14 s on 4 vCPUs (AMD EPYC).", "Our DFT code, r²SCAN DFPT Γ-point phonons, permittivity and Born charges with their ground state (40 atoms, 50 k-points, further k-points of its own for the field's response): 68 s on 16 vCPUs (AMD EPYC).", "pydefect, finite-size charge corrections, 20 runs: 2 to 12 s each on 4 vCPUs, summing to 81 s.", "Its runs, timed or not, include those on the perfect crystal, and the semilocal search for the defect's structures."]}}